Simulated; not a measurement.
{"formula": "Zr2TiZn6", "space_group": "P6/mmm", "property": "plasma frequency and Fermi velocity", "method": {"name": "r²SCAN", "program": "The DFT code and BoltzTraP2 26.3.1", "known_error": "In our tests on 28 metals, its plasma frequencies missed the measured ones by 13% in the median and were mostly too high, most of all in the magnets Fe and FeSn, at 1.7 and 2.6 times the measured."}, "notes": ["BoltzTraP2 interpolated the bands from 330 irreducible k-points. The sums over the Fermi surface are at 300 K, without spin–orbit coupling. The plasma frequency is Drude's, unscreened. All electrons are taken to have one mean free path λ, which isn't calculated. Correlations that make electrons heavier are left out.", "These are the figures of the magnetic order that is given, and can change much with that order.", "The remaining notes are on the crystal's structure and ground state.", "r²SCAN can give a metal moments that are too large, or that the real one lacks, and can choose the wrong order."], "values": {"plasma_frequency_eV": 3.39, "rms_fermi_velocity_1e5_m_per_s": 3.21, "resistivity_times_mean_free_path_1e-16_ohm_m2": 14.9, "lowest_plasma_frequency_eV": 2.49, "highest_plasma_frequency_eV": 4.69, "resistivity_times_mean_free_path_along_best_axis_1e-16_ohm_m2": 8.06, "resistivity_times_mean_free_path_along_worst_axis_1e-16_ohm_m2": 25.8}, "structure": {"cell": {"a": 7.414, "c": 3.096}, "sites": [["Zr", "2c", "1/3", "2/3", 0], ["Ti", "1a", 0, 0, 0], ["Zn", "6k", 0.3292, 0, 0.5]], "relaxed_in": "r²SCAN", "starting_structure": "a calculated one from the Alexandria database"}, "ground_state": {"method": "r²SCAN", "program": "dft", "energy_above_hull_meV_per_atom": 61, "magnetic_order": "antiferromagnetic"}, "notes_on_the_results": {"notes": ["The plasma frequency is 2.49 eV in the ab plane and 4.69 along c, with a root mean square of 3.39. On their own k-mesh, these sums have 0.70 states per eV and atom at the Fermi level.", "The resistivity times λ is 25.8 × 10⁻¹⁶ Ω m² in the ab plane and 8.06 along c, with a harmonic mean of 14.9."]}, "run_times": {"this_property": ["r²SCAN single point with band energies, 5 runs (18 atoms, 384 k-points, spin-polarised): from 47 s (bands at 60 k-points) to 1.7 min (bands at 320 k-points) on 16 vCPUs (AMD EPYC), summing to 6.3 min.", "BoltzTraP2, band interpolation and Boltzmann transport, 3 runs (18 atoms, 26 bands): from 7 s (330 irreducible k-points) to 10 s (140 irreducible k-points) on 4 vCPUs (Intel Xeon), summing to 26 s.", "Together these used 1.7 vCPU-hours."]}}